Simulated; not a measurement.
{"formula": "BaCuFeF7", "space_group": "Cc", "property": "spontaneous polarisation and its reversal", "method": {"name": "r²SCAN+U (U = 2.5 eV on Fe), by the Berry phase along a path from a relaxed non-polar structure, at 0 K", "program": "The DFT code, with our own scripts for that structure, the path, the branch and the barrier", "known_error": "The error of these figures isn't known, since our tests against measurement counted no such run."}, "notes": ["Of three far references that were found, DFT was given only the one that a learned potential, PET-OMat, chose after relaxing each itself. No value here is the potential's.", "References were sought only in the cell of the crystal's magnetic order. An antipolar order that needs a larger cell wasn't tried, and could lie far lower, even below the crystal.", "The search can miss a real ferroelectric, as in our tests it did NaNO₂, which reverses by turning its groups.", "The remaining notes are on the crystal's structure and ground state.", "A real form can lie above another if it is made at high pressure or temperature. DFT can also misrank two forms, as r²SCAN puts rutile above anatase, and hcp Co above bcc.", "r²SCAN+U can choose the wrong magnetic order, or give one to a crystal that really has none."], "caution": "Some of these results are doubtful; see the notes after them.", "values": {"spontaneous_polarisation_μC_per_cm2": null, "switching_barrier_upper_bound_meV_per_atom": null, "polar_well_depth_upper_bound_meV_per_atom": null, "ideal_switching_field_upper_bound_MV_per_cm": null}, "structure": {"cell": {"a": 10.723, "b": 10.044, "c": 5.602, "beta": 119.07}, "sites": [["Ba", "4a", 0, 0.1831, 0], ["Cu", "4a", 0.1891, 0.4039, 0.6271], ["Fe", "4a", 0.3137, 0.1106, 0.8532], ["F", "4a", 0.0093, 0.3182, 0.5206], ["F", "4a", 0.1269, 0.4239, 0.2353], ["F", "4a", 0.1301, 0.046, 0.7508], ["F", "4a", 0.2638, 0.2764, 0.971], ["F", "4a", 0.266, 0.1976, 0.5172], ["F", "4a", 0.3718, 0.4586, 0.7259], ["F", "4a", 0.3728, 0.0463, 0.2291]], "relaxed_in": "r²SCAN+U (U = 2.5 eV on Fe)", "starting_structure": "a calculated one from the Open Quantum Materials Database"}, "ground_state": {"method": "r²SCAN+U", "program": "dft", "energy_above_hull_meV_per_atom": 11, "magnetic_order": "antiferromagnetic"}, "notes_on_the_results": {"notes": ["This run failed a check, so its figures are only in these notes, as calculated, and aren't given as values. The route that was found is so long and so high that it says little of the crystal's own polarisation.", "The polarisation came out as 5.1 μC/cm², along [0.23 0 1]. The polarisation is the change from the reference, a non-polar structure halfway to the reversed crystal, on the one branch that the Berry phase follows over 11 points of a path from there to the crystal, which are interpolated and not relaxed. It is the charge that this route carries, and one that moves other atoms, or turns whole molecules, can give another size or the opposite sign.", "Relaxed with its symmetry held, the reference has space group C2/c, and came out 147 meV per atom above the crystal.", "With its own axes and origin, it has a = 11.538 Å, b = 9.718 Å, c = 5.279 Å and beta = 117.08°, with Ba at 4c (0.25, 0.25, 0), Cu at 4e (0, 0.0897, 0.25), Fe at 4e (0, 0.4068, 0.25), F at 4d (0.25, 0.25, 0.5), F at 8f (0.017, 0.2584, 0.0326), F at 8f (0.1152, 0.485, 0.6409) and F at 8f (0.1163, 0.0313, 0.706).", "From the reference to the crystal, the crystal's sites move along the polarisation by Ba +0.04, Cu −0.55, Fe +0.52, F1 +0.14, F2 −0.25, F3 −0.50, F4 +0.04, F5 −0.04, F6 +0.14 and F7 +0.48 Å, measured from the mean of the F atoms. The largest shift in any direction is 0.80 Å, of F.", "Barrier to reversal: at most 160 meV per atom, at 64% of the way from the crystal to the reference. The points between the two are interpolated and not relaxed, so the hump may be far smaller or absent on a better path, and another route could be easier. Without the hump, the barrier would be the reference's own height.", "No switching field is given, since the polarisation, as interpolated over 8 even steps, grows only slowly along part of the path, or falls there.", "The path has a gap at every point that was calculated, and the reference's is 0.45 eV.", "The search found only far references, which take a large shear, or a shift of over 1.2 Å for some atom or 0.56 Å as a root mean square. A real crystal may well not switch by so long a route.", "The remaining notes are on the crystal's structure and ground state.", "The crystal lies 11 meV per atom above another structure of this formula, one from the Materials Project in space group C2.", "The crystal has moments on Cu, which has no U, and in our tests on such compounds the gap in r²SCAN+U was typically a third of HSE06's."]}, "run_times": {"this_property": ["The learned potential PET-OMat, screening of polarisation-switching paths (40 atoms, 3 paths): 45 s on 4 vCPUs (AMD EPYC).", "r²SCAN+U relaxation, 2 runs (40 atoms, spin-polarised): 28 s (45 k-points, 2 steps) and 37 s (20 k-points, 9 steps) on 16 vCPUs (AMD EPYC).", "r²SCAN+U single point (40 atoms, 72 k-points, spin-polarised): 42 s on 16 vCPUs (AMD EPYC).", "r²SCAN+U single point with band energies, 2 runs (40 atoms, 72 k-points, spin-polarised): 43 s (bands at 5 k-points) and 1.7 min (bands at 93 k-points) on 16 vCPUs (AMD EPYC).", "r²SCAN+U single point with Berry-phase polarisation, 11 runs (40 atoms, 45 k-points, spin-polarised): 20 to 64 s each on 16 vCPUs (AMD EPYC), summing to 6.5 min.", "Together these used 2.9 vCPU-hours."]}}